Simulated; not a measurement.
{"material": "amorphous Si₄₈B₃₀Al₁₄Sr₈ oxide", "nominal_atomic_percent": {"Al": 5.19, "B": 11.11, "O": 62.96, "Si": 17.78, "Sr": 2.96}, "how_its_cells_were_made": "The learned potential PET-MAD-S 1.6 cooled 6 melts of about 99 atoms (starting temperature 4200 to 4500 K) at 120 K/ps, with its pressure corrected to DFT's, to 45% of their starting temperature, and then to 300 K in a few ps. VASP, in r²SCAN+rVV10 without spin, then relaxed each glass's atoms and volume at 0 K. Springs kept the hot anions from pairing. So fast a quench leaves more disorder than a real glass has, and the composition may really crystallise or unmix.", "cell": "Number 4 of 5. One cell's values scatter about the glass's.", "atoms_in_the_cell": {"Al": 5, "B": 11, "O": 61, "Si": 17, "Sr": 3}, "structure": {"method": "A learned potential's quench, last relaxed in r²SCAN+rVV10 by our DFT code.", "cubic_cell_side_angstrom": 11.137, "positions_angstrom": {"Al": [[1.29, 7.58, 2.91], [9.25, 7.5, 0.11], [3.58, 4.91, 6.86], [0.87, 0.99, 7.97], [4.4, 9.94, 10.65]], "B": [[1.29, 1.54, 10.92], [1.99, 5.19, 4.54], [6.58, 10.62, 0.62], [6.81, 5.93, 10.38], [0.02, 4.12, 4.78], [0.46, 10.12, 3.65], [6.87, 0.17, 3.11], [0.24, 8.49, 9.06], [2.86, 9.67, 3.51], [10.21, 0.63, 0.36], [2.32, 4.81, 9.47]], "O": [[4.12, 10.22, 3.37], [9.23, 9.25, 6.18], [10.3, 4.79, 8.55], [6.93, 6.89, 2.84], [2.33, 5.44, 8.16], [8.81, 3.25, 7.16], [1.37, 1.17, 9.67], [1.2, 4.81, 10.21], [2.33, 0.33, 7.27], [7.69, 6.36, 0.25], [0.93, 7.71, 8.15], [9.36, 7.02, 1.86], [10.36, 4.01, 3.65], [5.82, 9.49, 0.51], [8.66, 9.04, 10.87], [0.85, 8.9, 10.25], [7.43, 5.57, 6.7], [6.27, 3.13, 6.59], [3.43, 7.72, 7.4], [8.28, 10.42, 8.42], [5.6, 3.03, 9.12], [3.91, 1.55, 2.5], [10.4, 6.69, 10.28], [8.08, 10.75, 3.53], [2.73, 7.12, 9.98], [1.78, 10.5, 3.66], [10.13, 4.26, 0.16], [0.17, 1.42, 0.62], [5.8, 5.14, 10.79], [4.18, 0.45, 11.12], [7.03, 6.4, 9.15], [5.0, 5.54, 7.62], [9.53, 0.15, 1.45], [3.72, 1.0, 5.14], [9.81, 0.26, 10.28], [6.03, 0.72, 4.01], [0.33, 2.62, 7.55], [7.92, 3.91, 4.76], [2.79, 8.33, 3.4], [1.41, 7.28, 1.2], [1.4, 5.99, 3.58], [6.03, 7.91, 7.22], [4.82, 2.96, 0.54], [3.02, 5.51, 5.33], [4.94, 1.02, 7.51], [4.38, 9.92, 6.43], [8.18, 4.55, 2.28], [3.2, 9.04, 0.46], [8.88, 2.03, 3.13], [3.45, 4.3, 9.95], [1.37, 3.92, 4.6], [4.61, 9.39, 9.04], [10.65, 4.54, 5.95], [10.2, 8.96, 8.69], [7.23, 0.03, 10.7], [6.54, 0.17, 1.81], [10.66, 11.13, 3.8], [0.09, 8.81, 3.43], [2.3, 2.19, 0.53], [3.71, 3.24, 7.17], [10.7, 0.01, 7.42]], "Si": [[10.67, 5.11, 10.09], [7.99, 6.13, 1.93], [3.84, 1.7, 0.87], [8.51, 10.41, 10.01], [6.35, 6.36, 7.64], [9.36, 0.5, 3.0], [4.94, 3.83, 10.33], [7.61, 3.97, 6.35], [8.77, 3.62, 3.46], [5.12, 2.61, 7.6], [10.36, 3.71, 7.36], [4.68, 8.8, 7.56], [9.61, 9.98, 7.52], [2.37, 7.11, 8.4], [4.41, 0.67, 3.75], [3.77, 0.3, 6.64], [1.99, 8.1, 11.08]], "Sr": [[8.8, 8.33, 4.22], [4.91, 8.0, 2.18], [0.79, 4.01, 1.61]]}}, "density": {"method": "The volume that VASP's r²SCAN+rVV10 gave after the learned potential's quench.", "known_error": "It was 4% from the measured density (root mean square) in 45 oxide glasses and dense films.", "g_per_cm3": 2.37}, "thermal_conductivity": {"method": "Calculated by the harmonic theory of Allen and Feldman, in r²SCAN+rVV10 without spin, by our plane-wave PAW DFT code. That relaxed the cell's atoms again at its volume, to 0.003 eV/Å, and found its force constants by perturbation theory, at 500 eV and Γ. They were interpolated to 4×4×4 wavevectors, with the long-ranged forces of the Born charges. A mode's diffusivity sums its couplings to the others by the heat flux, and we gave that sum's delta function a Gaussian's standard deviation of 1.6 meV, which is four spacings of the lower half of the modes. The modes have Bose–Einstein statistics, and the structure is frozen at every temperature. Anharmonicity, the long free paths of sound waves, any electrons' heat and a film's interfaces are left out.", "known_error": "It usually reads low, and it failed its check on films. For about 55 bulk oxide glasses at room temperature, it gave a median 0.8 of the measured value, and 0.65 to 1.1 for eight in ten. About a quarter of those were measured as diffusivities, which we multiplied by our own heat capacities. For 19 oxide and nitride films the median was 0.8 too, but that range was 0.5 to 1.6, and it predicted the changes between one laboratory's films no better than assuming none. In–Zn and In–Ga–Zn oxides read 0.45 to 0.75, and no oxide of Hf or Zr could be checked. Other temperatures are nearly unchecked, and the cold values can be much lower still, as Si₃N₄'s was at 100 K.", "cautions": ["Some of these results are doubtful; see the notes after them."], "at_300_k_w_per_m_k": 0.69, "along_x_y_and_z_at_300_k_w_per_m_k": [0.744, 0.682, 0.643], "by_temperature_w_per_m_k": {"100 K": 0.358, "150 K": 0.484, "200 K": 0.574, "250 K": 0.64, "300 K": 0.69, "400 K": 0.76, "500 K": 0.805, "600 K": 0.835}, "notes_on_the_results": {"cautions": ["In this cell, some interpolated modes away from Γ are imaginary, and are left out."]}}, "dielectric_response": {"method": "Perturbation theory in r²SCAN+rVV10 by our DFT code, on a shifted 2×2×2 mesh, with the ions' part from the harmonic modes at Γ. One soft mode can dominate that part in a cell.", "known_error": "These weren't themselves checked against measurements. In 356 oxide cells both constants were a median 2% above those of a method in VASP, whose static constant erred by about 25% against measured oxides. That one was 1.6 to 1.8 times too high for five of nine films with much La or Zr, and only 0.4 to 0.6 of the four highest measured constants, those of Nb₂O₅, SrTa₂O₆, LaLuO₃ and a bismuth borate.", "electronic_dielectric_constant": 2.24, "static_dielectric_constant": 4.88, "mean_born_charges_e": {"Al": 2.68, "B": 2.16, "O": -1.61, "Si": 3.18, "Sr": 2.39}}, "notes_on_the_results": {"remarks": ["One melt gave no relaxation. The relaxation stalled."]}, "run_times": ["r²SCAN+rVV10 relaxation, perturbation theory with a field and Allen–Feldman sums in our DFT code (97 atoms): 371 s on 16 vCPUs (AMD EPYC)."]}